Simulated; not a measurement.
{"series": "Tl in Ge", "what_changes": "the dopant's concentration, and with it the shape of its ordered array", "about": "These values are gathered from the members' own records, and the series may have further members that aren't given here. A pair of members is compared in the methods that have both. The methods disagree on it if two put it in opposite orders, each by more than any stated margin, and it's otherwise too close to tell if one is within that margin. Signs are counted likewise. A percentage is null where the mean size is within the margin. Agreement between methods doesn't show that they're right.", "quantities": [{"quantity": "free electrons for each dopant, with holes negative", "methods_and_checks": ["Plane-wave PAW calculations in VASP 6.6.1 (our patched build) of ordered supercells with the undoped lattice, on r²SCAN's structures (with rVV10 in a layered host), with no spin–orbit coupling. Our own script unfolds their bands onto the host's."], "members": [{"member": "0.781% of the Ge sites (3.4×10²⁰ cm⁻³)", "note": "In r²SCAN and TASK the undoped host has a valley further into the gap than the edge that is followed.", "r²SCAN": -1.0, "TASK": -1.0, "LAK": -1.0}, {"member": "1.56% of the Ge sites (6.8×10²⁰ cm⁻³)", "note": "In HSE06, r²SCAN and TASK the undoped host has a valley further into the gap than the edge that is followed.", "HSE06": -1.0, "r²SCAN": -1.0, "TASK": -1.0, "LAK": -1.0}, {"member": "3.12% of the Ge sites (1.4×10²¹ cm⁻³)", "note": "In HSE06, r²SCAN and TASK the undoped host has a valley further into the gap than the edge that is followed.", "HSE06": -1.0, "r²SCAN": -1.0, "TASK": -1.0, "LAK": -1.0}], "agreement": {"margin": 0.15, "all methods": {"on_each_member's_sign": {"agree": 3, "disagree": 0}, "on_each_pair's_order": {"agree": 0, "disagree": 0, "too_close_to_tell": 3}}, "TASK against r²SCAN": {"on_each_member's_sign": {"agree": 3, "disagree": 0}, "on_each_pair's_order": {"agree": 0, "disagree": 0, "too_close_to_tell": 3}, "mean_difference": 0.0, "mean_absolute_difference_as_percent_of_the_mean_size": 0.0, "mean_absolute_difference_in_changes_between_members_as_percent_of_their_mean_size": null}, "LAK against r²SCAN": {"on_each_member's_sign": {"agree": 3, "disagree": 0}, "on_each_pair's_order": {"agree": 0, "disagree": 0, "too_close_to_tell": 3}, "mean_difference": 0.0, "mean_absolute_difference_as_percent_of_the_mean_size": 0.0, "mean_absolute_difference_in_changes_between_members_as_percent_of_their_mean_size": null}, "HSE06 against r²SCAN": {"on_each_member's_sign": {"agree": 2, "disagree": 0}, "on_each_pair's_order": {"agree": 0, "disagree": 0, "too_close_to_tell": 1}, "mean_difference": 0.0, "mean_absolute_difference_as_percent_of_the_mean_size": 0.0, "mean_absolute_difference_in_changes_between_members_as_percent_of_their_mean_size": null}}}, {"quantity": "the change in the gap between the host's band edges, at the undoped lattice, in eV", "methods_and_checks": ["Plane-wave PAW calculations in VASP 6.6.1 (our patched build) of ordered supercells with the undoped lattice, on r²SCAN's structures (with rVV10 in a layered host), with no spin–orbit coupling. Our own script unfolds their bands onto the host's. None of these functionals has the carriers' dynamical screening, which narrows a real doped crystal's gap, and only the hybrid has part of their exchange. The gap's narrowing by carriers missed our check: for Si in β-Ga₂O₃ and Zn in GaAs, HSE06 gave only about 12% of that inferred from measurements, and the meta-GGAs about 5%. It missed our check on the differences between one host's dopants. The array's shape matters. For 147 dopants in two shapes of cell, scaled to one concentration, r²SCAN's change of gap differed by a median of 0.012 eV (28% of it), and for one in ten by over 0.04 eV, or more than its own size. The edges are the host's own, at Γ and at L, and each is the mean of any states that the dopant splits, at one k-point of the cell. Its own states, a split-off one or another valley may lie further into the gap."], "members": [{"member": "0.781% of the Ge sites (3.4×10²⁰ cm⁻³)", "note": "In r²SCAN and TASK the undoped host has a valley further into the gap than the edge that is followed.", "r²SCAN": -0.079, "TASK": -0.09, "LAK": -0.097}, {"member": "1.56% of the Ge sites (6.8×10²⁰ cm⁻³)", "note": "In HSE06, r²SCAN and TASK the undoped host has a valley further into the gap than the edge that is followed.", "HSE06": -0.13, "r²SCAN": -0.107, "TASK": -0.122, "LAK": -0.132}, {"member": "3.12% of the Ge sites (1.4×10²¹ cm⁻³)", "note": "In HSE06, r²SCAN and TASK the undoped host has a valley further into the gap than the edge that is followed.", "HSE06": -0.182, "r²SCAN": -0.164, "TASK": -0.191, "LAK": -0.202}], "agreement": {"margin": 0.01, "all methods": {"on_each_member's_sign": {"agree": 3, "disagree": 0}, "on_each_pair's_order": {"agree": 3, "disagree": 0}}, "TASK against r²SCAN": {"on_each_member's_sign": {"agree": 3, "disagree": 0}, "on_each_pair's_order": {"agree": 3, "disagree": 0}, "mean_difference": -0.0177, "mean_absolute_difference_as_percent_of_the_mean_size": 15.1, "mean_absolute_difference_in_changes_between_members_as_percent_of_their_mean_size": 18.8}, "LAK against r²SCAN": {"on_each_member's_sign": {"agree": 3, "disagree": 0}, "on_each_pair's_order": {"agree": 3, "disagree": 0}, "mean_difference": -0.027, "mean_absolute_difference_as_percent_of_the_mean_size": 23.1, "mean_absolute_difference_in_changes_between_members_as_percent_of_their_mean_size": 23.5}, "HSE06 against r²SCAN": {"on_each_member's_sign": {"agree": 2, "disagree": 0}, "on_each_pair's_order": {"agree": 1, "disagree": 0}, "mean_difference": -0.0205, "mean_absolute_difference_as_percent_of_the_mean_size": 15.1, "mean_absolute_difference_in_changes_between_members_as_percent_of_their_mean_size": 8.8}}}, {"quantity": "the change in the gap once the lattice is free, in eV", "methods_and_checks": ["Plane-wave PAW calculations in VASP 6.6.1 (our patched build) of ordered supercells with the undoped lattice, on r²SCAN's structures (with rVV10 in a layered host), with no spin–orbit coupling. Our own script unfolds their bands onto the host's. None of these functionals has the carriers' dynamical screening, which narrows a real doped crystal's gap, and only the hybrid has part of their exchange. The gap's narrowing by carriers missed our check: for Si in β-Ga₂O₃ and Zn in GaAs, HSE06 gave only about 12% of that inferred from measurements, and the meta-GGAs about 5%. It missed our check on the differences between one host's dopants. The array's shape matters. For 147 dopants in two shapes of cell, scaled to one concentration, r²SCAN's change of gap differed by a median of 0.012 eV (28% of it), and for one in ten by over 0.04 eV, or more than its own size. The edges are the host's own, at Γ and at L, and each is the mean of any states that the dopant splits, at one k-point of the cell. Its own states, a split-off one or another valley may lie further into the gap. To that is added the undoped host's change of gap, in r²SCAN, under the strain that would free the doped cell."], "members": [{"member": "0.781% of the Ge sites (3.4×10²⁰ cm⁻³)", "note": "In r²SCAN and TASK the undoped host has a valley further into the gap than the edge that is followed.", "r²SCAN": -0.094, "TASK": -0.106, "LAK": -0.112}, {"member": "1.56% of the Ge sites (6.8×10²⁰ cm⁻³)", "note": "In HSE06, r²SCAN and TASK the undoped host has a valley further into the gap than the edge that is followed.", "HSE06": -0.16, "r²SCAN": -0.138, "TASK": -0.153, "LAK": -0.162}, {"member": "3.12% of the Ge sites (1.4×10²¹ cm⁻³)", "note": "In HSE06, r²SCAN and TASK the undoped host has a valley further into the gap than the edge that is followed.", "HSE06": -0.242, "r²SCAN": -0.224, "TASK": -0.251, "LAK": -0.262}], "agreement": {"margin": 0.01, "all methods": {"on_each_member's_sign": {"agree": 3, "disagree": 0}, "on_each_pair's_order": {"agree": 3, "disagree": 0}}, "TASK against r²SCAN": {"on_each_member's_sign": {"agree": 3, "disagree": 0}, "on_each_pair's_order": {"agree": 3, "disagree": 0}, "mean_difference": -0.018, "mean_absolute_difference_as_percent_of_the_mean_size": 11.8, "mean_absolute_difference_in_changes_between_members_as_percent_of_their_mean_size": 11.5}, "LAK against r²SCAN": {"on_each_member's_sign": {"agree": 3, "disagree": 0}, "on_each_pair's_order": {"agree": 3, "disagree": 0}, "mean_difference": -0.0267, "mean_absolute_difference_as_percent_of_the_mean_size": 17.5, "mean_absolute_difference_in_changes_between_members_as_percent_of_their_mean_size": 15.4}, "HSE06 against r²SCAN": {"on_each_member's_sign": {"agree": 2, "disagree": 0}, "on_each_pair's_order": {"agree": 1, "disagree": 0}, "mean_difference": -0.02, "mean_absolute_difference_as_percent_of_the_mean_size": 11.0, "mean_absolute_difference_in_changes_between_members_as_percent_of_their_mean_size": 4.7}}}, {"quantity": "the Fermi level's depth into the valence band, in eV", "methods_and_checks": ["Plane-wave PAW calculations in VASP 6.6.1 (our patched build) of ordered supercells with the undoped lattice, on r²SCAN's structures (with rVV10 in a layered host), with no spin–orbit coupling. Our own script unfolds their bands onto the host's. The rise of the absorption edge, or of the Fermi level over the valence edge, missed our check: for 10 donors in oxides and GaN, HSE06's was always above the measured one, by a median of 0.24 eV, or 82%, and the meta-GGAs' by 0.23 to 0.29 eV. It had the right order in 39 of the 41 pairs of one lab's samples that differ by over 0.05 eV. Between two shapes of cell, for 120 donors and acceptors in r²SCAN, the dopant's effect on the Fermi level differed by a median of 0.006 eV (2% of its depth), and for one in ten by over 0.04 eV (9%). Its effect on the mass differed by under 4% of the mass for nine in ten."], "members": [{"member": "0.781% of the Ge sites (3.4×10²⁰ cm⁻³)", "note": "In r²SCAN and TASK the undoped host has a valley further into the gap than the edge that is followed.", "r²SCAN": 0.206, "TASK": 0.224, "LAK": 0.198}, {"member": "1.56% of the Ge sites (6.8×10²⁰ cm⁻³)", "note": "In HSE06, r²SCAN and TASK the undoped host has a valley further into the gap than the edge that is followed.", "HSE06": 0.306, "r²SCAN": 0.308, "TASK": 0.336, "LAK": 0.296}, {"member": "3.12% of the Ge sites (1.4×10²¹ cm⁻³)", "note": "In HSE06, r²SCAN and TASK the undoped host has a valley further into the gap than the edge that is followed.", "HSE06": 0.46, "r²SCAN": 0.463, "TASK": 0.502, "LAK": 0.447}], "agreement": {"margin": 0.03, "all methods": {"on_each_member's_sign": {"agree": 3, "disagree": 0}, "on_each_pair's_order": {"agree": 3, "disagree": 0}}, "TASK against r²SCAN": {"on_each_member's_sign": {"agree": 3, "disagree": 0}, "on_each_pair's_order": {"agree": 3, "disagree": 0}, "mean_difference": 0.0283, "mean_absolute_difference_as_percent_of_the_mean_size": 8.7, "mean_absolute_difference_in_changes_between_members_as_percent_of_their_mean_size": 8.2}, "LAK against r²SCAN": {"on_each_member's_sign": {"agree": 3, "disagree": 0}, "on_each_pair's_order": {"agree": 3, "disagree": 0}, "mean_difference": -0.012, "mean_absolute_difference_as_percent_of_the_mean_size": 3.7, "mean_absolute_difference_in_changes_between_members_as_percent_of_their_mean_size": 3.1}, "HSE06 against r²SCAN": {"on_each_member's_sign": {"agree": 2, "disagree": 0}, "on_each_pair's_order": {"agree": 1, "disagree": 0}, "mean_difference": -0.0025, "mean_absolute_difference_as_percent_of_the_mean_size": 0.6, "mean_absolute_difference_in_changes_between_members_as_percent_of_their_mean_size": 0.6}}}, {"quantity": "the holes' optical mass, in free electron masses", "methods_and_checks": ["Plane-wave PAW calculations in VASP 6.6.1 (our patched build) of ordered supercells with the undoped lattice, on r²SCAN's structures (with rVV10 in a layered host), with no spin–orbit coupling. Our own script unfolds their bands onto the host's. The masses missed our check against measured plasma energies: for 10 pairs of host and dopant, HSE06's median error was 32%, and the meta-GGAs' 19 to 34%. In HSE06, Mo in In₂O₃ got no mass, and counts as a miss. P in Ge was within 1%, Sn in In₂O₃ about 10% too light, C in GaAs 45% too heavy, and Nb in SrTiO₃ 65% too light. Two labs' masses for Al in ZnO themselves differ by a factor of 1.8. Between two shapes of cell, for 120 donors and acceptors in r²SCAN, the dopant's effect on the Fermi level differed by a median of 0.006 eV (2% of its depth), and for one in ten by over 0.04 eV (9%). Its effect on the mass differed by under 4% of the mass for nine in ten."], "members": [{"member": "0.781% of the Ge sites (3.4×10²⁰ cm⁻³)", "note": "In r²SCAN and TASK the undoped host has a valley further into the gap than the edge that is followed.", "r²SCAN": 0.27, "TASK": 0.254, "LAK": 0.288}, {"member": "1.56% of the Ge sites (6.8×10²⁰ cm⁻³)", "note": "In HSE06, r²SCAN and TASK the undoped host has a valley further into the gap than the edge that is followed.", "HSE06": 0.285, "r²SCAN": 0.283, "TASK": 0.265, "LAK": 0.294}, {"member": "3.12% of the Ge sites (1.4×10²¹ cm⁻³)", "note": "In HSE06, r²SCAN and TASK the undoped host has a valley further into the gap than the edge that is followed.", "HSE06": 0.308, "r²SCAN": 0.31, "TASK": 0.294, "LAK": 0.322}], "agreement": {"margin": 0.02, "all methods": {"on_each_member's_sign": {"agree": 3, "disagree": 0}, "on_each_pair's_order": {"agree": 2, "disagree": 0, "too_close_to_tell": 1}}, "TASK against r²SCAN": {"on_each_member's_sign": {"agree": 3, "disagree": 0}, "on_each_pair's_order": {"agree": 2, "disagree": 0, "too_close_to_tell": 1}, "mean_difference": -0.0167, "mean_absolute_difference_as_percent_of_the_mean_size": 5.8, "mean_absolute_difference_in_changes_between_members_as_percent_of_their_mean_size": 5.0}, "LAK against r²SCAN": {"on_each_member's_sign": {"agree": 3, "disagree": 0}, "on_each_pair's_order": {"agree": 2, "disagree": 0, "too_close_to_tell": 1}, "mean_difference": 0.0137, "mean_absolute_difference_as_percent_of_the_mean_size": 4.8, "mean_absolute_difference_in_changes_between_members_as_percent_of_their_mean_size": 17.5}, "HSE06 against r²SCAN": {"on_each_member's_sign": {"agree": 2, "disagree": 0}, "on_each_pair's_order": {"agree": 1, "disagree": 0}, "mean_difference": 0.0, "mean_absolute_difference_as_percent_of_the_mean_size": 0.7, "mean_absolute_difference_in_changes_between_members_as_percent_of_their_mean_size": 14.8}}}, {"quantity": "the holes' optical mass over that of the undoped host's rigid bands with as many, less one, in %", "methods_and_checks": ["Plane-wave PAW calculations in VASP 6.6.1 (our patched build) of ordered supercells with the undoped lattice, on r²SCAN's structures (with rVV10 in a layered host), with no spin–orbit coupling. Our own script unfolds their bands onto the host's. Between two shapes of cell, for 120 donors and acceptors in r²SCAN, the dopant's effect on the Fermi level differed by a median of 0.006 eV (2% of its depth), and for one in ten by over 0.04 eV (9%). Its effect on the mass differed by under 4% of the mass for nine in ten."], "members": [{"member": "0.781% of the Ge sites (3.4×10²⁰ cm⁻³)", "note": "In r²SCAN and TASK the undoped host has a valley further into the gap than the edge that is followed.", "r²SCAN": 4.0, "TASK": 5.0, "LAK": 6.0}, {"member": "1.56% of the Ge sites (6.8×10²⁰ cm⁻³)", "note": "In HSE06, r²SCAN and TASK the undoped host has a valley further into the gap than the edge that is followed.", "HSE06": 0.0, "r²SCAN": 1.0, "TASK": 1.0, "LAK": 1.0}, {"member": "3.12% of the Ge sites (1.4×10²¹ cm⁻³)", "note": "In HSE06, r²SCAN and TASK the undoped host has a valley further into the gap than the edge that is followed.", "HSE06": -2.0, "r²SCAN": -1.0, "TASK": 0.0, "LAK": 0.0}], "agreement": {"margin": 8.0, "all methods": {"on_each_member's_sign": {"agree": 0, "disagree": 0, "too_close_to_tell": 3}, "on_each_pair's_order": {"agree": 0, "disagree": 0, "too_close_to_tell": 3}}, "TASK against r²SCAN": {"on_each_member's_sign": {"agree": 0, "disagree": 0, "too_close_to_tell": 3}, "on_each_pair's_order": {"agree": 0, "disagree": 0, "too_close_to_tell": 3}, "mean_difference": 0.667, "mean_absolute_difference_as_percent_of_the_mean_size": null, "mean_absolute_difference_in_changes_between_members_as_percent_of_their_mean_size": null}, "LAK against r²SCAN": {"on_each_member's_sign": {"agree": 0, "disagree": 0, "too_close_to_tell": 3}, "on_each_pair's_order": {"agree": 0, "disagree": 0, "too_close_to_tell": 3}, "mean_difference": 1.0, "mean_absolute_difference_as_percent_of_the_mean_size": null, "mean_absolute_difference_in_changes_between_members_as_percent_of_their_mean_size": null}, "HSE06 against r²SCAN": {"on_each_member's_sign": {"agree": 0, "disagree": 0, "too_close_to_tell": 2}, "on_each_pair's_order": {"agree": 0, "disagree": 0, "too_close_to_tell": 1}, "mean_difference": -1.0, "mean_absolute_difference_as_percent_of_the_mean_size": null, "mean_absolute_difference_in_changes_between_members_as_percent_of_their_mean_size": null}}}, {"quantity": "the lattice's mean linear strain over the dopants' density, in Å³", "methods_and_checks": ["r²SCAN in VASP 6.6.1 (our patched build): the stress of an ordered supercell, relaxed at the undoped lattice, over the host's stiffness. Against measured lattices, for 17 dopants in Si, Ge, diamond, GaAs, GaSb and two oxides, the median error in the strain over the dopants' density was 0.25 Å³, or 9%, with every sign right, which passed our check. In those oxides, Nb's in SrTiO₃ was 1% too large, and Sn's in In₂O₃ 37% too small. It has no layered host."], "members": [{"member": "0.781% of the Ge sites (3.4×10²⁰ cm⁻³)", "note": "In r²SCAN and TASK the undoped host has a valley further into the gap than the edge that is followed.", "r²SCAN": 4.41}, {"member": "1.56% of the Ge sites (6.8×10²⁰ cm⁻³)", "note": "In HSE06, r²SCAN and TASK the undoped host has a valley further into the gap than the edge that is followed.", "r²SCAN": 4.4}, {"member": "3.12% of the Ge sites (1.4×10²¹ cm⁻³)", "note": "In HSE06, r²SCAN and TASK the undoped host has a valley further into the gap than the edge that is followed.", "r²SCAN": 4.3}]}]}